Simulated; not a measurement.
{"formula": "MnF2", "space_group": "P4_2/mnm", "property": "the electronic and static permittivities, Born charges and optical vibrations at Γ", "method": {"name": "the dielectric response, starting from the crystal as relaxed in HSEsol", "program": "our DFT code", "run_in": "HSEsol", "as_run": ["Our DFT code calculated the response to a field and the vibrations at Γ by perturbation theory in HSEsol, for the relaxed crystal, in its magnetic order."], "by_quantity": ["birefringence: HSEsol, of the electrons alone, at long wavelengths; in size", "refractive index: HSEsol, of the electrons alone, at long wavelengths"], "in_general": "Perturbation theory gives the electronic permittivity and, except in most magnets, the Born charges. Where it can't take the ground state's functional, another stands in. Harmonic vibrations give the ions' part. Against measurements, r²SCAN's electronic permittivity was typically 5% off (HSE06's 2%), at worst 31% high or 66% low, and the top frequency 3%. Across 120 crystals, r²SCAN's static permittivity was typically 4% off below 20, and 21% above. Our DFT code gives the electrons' response and force constants. A repeat uses VASP. Our own scripts take slopes where runs give only forces or Berry phases, impose symmetry and sum rules, find the modes, and apply Gonze and Lee's formulas."}, "structure": {"cell": {"a": 4.841, "c": 3.276}, "sites": [["Mn", "2a", 0, 0, 0], ["F", "4f", 0.3044, 0.3044, 0]], "relaxed_in": "HSEsol", "starting_structure": "a measured one from the Crystallography Open Database"}, "values": {"electronic_permittivity": 2.33, "static_permittivity": 7.4, "refractive_index": 1.527, "birefringence": 0.026, "lowest_optical_vibration_at_Γ_in_cm⁻¹": 61, "highest_vibration_at_Γ_without_the_longitudinal_shift_in_cm⁻¹": 486, "highest_vibration_at_Γ_with_the_longitudinal_shift_in_cm⁻¹": 501}, "notes_on_the_results": {"notes": ["Our DFT code calculated the response to a field and the vibrations at Γ by perturbation theory in HSEsol, for the relaxed crystal, in its magnetic order.", "Electronic permittivity ε∞, with the ions held: 2.30 in the plane of a and b and 2.38 along c, with a mean of 2.33. Well below the gap and above the vibrations, the mean gives a refractive index of 1.527, and the birefringence is 0.026, with the higher index for a field along c.", "Born charges in e, as means over directions: Mn +2.35 (principal values +2.09, +2.43 and +2.52), F −1.17 (principal values −1.56, −1.26 and −0.70).", "Static permittivity, with the ions free and the cell held: 7.69 in the plane of a and b and 6.82 along c, with a mean of 7.40. Of the 5.07 that the ions add to the mean, 2.40 comes from the vibration at 156 cm⁻¹ (kinetic energy 74% F and 26% Mn), 1.48 from that at 286 cm⁻¹ (59% F and 41% Mn) and 1.13 from that at 363 cm⁻¹ (82% F and 18% Mn). The polar vibrations' mean frequency, weighted by what each adds and taken over inverse squares, is 201 cm⁻¹.", "Optical vibrations at Γ, without the longitudinal shift, in cm⁻¹: 61, 119, 156* (×2), 225, 238 (×2), 259* (×2), 286*, 327, 334, 363* (×2), 486. Those marked * are infrared-active. The lowest one's kinetic energy is 100% F, and the highest one's 100% F. With the field that a long polar wave brings, the highest frequency in any direction is 501 cm⁻¹, and that vibration's kinetic energy is 69% F and 31% Mn."]}, "run_times": {"this_calculation": ["Our DFT code, HSEsol DFPT Γ-point phonons with their ground state (6 atoms, 175 k-points, spin-polarised): 6.0 min on 32 vCPUs (Intel Xeon).", "Our DFT code, HSEsol single point (6 atoms, 45 k-points, spin-polarised): 10 s on 16 vCPUs (Intel Xeon).", "Our DFT code, HSEsol DFPT permittivity and Born charges with their ground state (6 atoms, 45 k-points, 96-point k-mesh for the field's response in a reduced basis, 36-point k-mesh for the exact exchange in that response, spin-polarised): 21 min on 16 vCPUs (Intel Xeon).", "Together these used 8.7 vCPU-hours."]}}